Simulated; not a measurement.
{"material": "amorphous SiO₂/largely crystalline HfO₂ with an oxide layer of 50% La and 50% Pm", "family": "dipole layers between amorphous silica and largely crystalline hafnia", "design": {"dopant": "La", "codopant": "Pm", "share": 50}, "added_cations_1e14_per_cm2": {"La": 3.63, "Pm": 3.63}, "method": "Learned potentials made this structure. NEP89 quenched the two films, and PET-MAD relaxed them, and then, with every mass set to 25 u, melted the middle of the stack at 5000 K, held it at 3200 K for 4.5 ps, cooled it to 1400 K in 9 ps and then to 100 K, and relaxed it. r²SCAN in our DFT code at 500 eV (PAW, Γ point, dipole correction) then relaxed it for up to 12 steps, towards 0.12 eV/Å. Atoms tagged 0 stayed where the potentials put them, and those tagged 2 moved as one body. The undoped stacks' and crystalline oxides' values were calculated beforehand in our DFT code, with the same PAW files. A threshold shift is the vacuum step of a blank, which is the same stack with a layer of HfO₂, less this stack's. The learned potential is poor for open 4f shells, so it melted La in place of Pm, and only the DFT relaxation tells the two apart. There Pm is trivalent, with its 4f electrons held in the core, so their levels are left out of the gap.", "check_against_measurements": "This method missed its check: for six elements, differences between mean shifts were 0.32 V off, where 0.25 was allowed and predicting no change gives 0.44. That supports a large change's direction, and not its size. The other quantities are unchecked. No measured shift was compared for Pm.", "limits": "There is no silicon channel, gate metal or fixed charge, and the layer was put at the interface by hand. The potentials have no explicit long-range electrostatics. PET-MAD's energies favour large dipoles more than r²SCAN's do, so it probably exaggerates differences between layers. The slab's free faces can set its gap. The melt's height is fixed by an assumed volume for each oxide, which the added thickness mostly repeats.", "note": "This is one small glass. Its step scatters from glass to glass by 0.6 to 1.2 V, depending on the layer, so only the mean of many is a prediction. A state's shares are as our DFT code divides it among the atoms, and another division would give other shares.", "caution": "Some of these results are doubtful; see the notes after them.", "zero_of_the_shifts": "The blank only adds HfO₂ to HfO₂, which should shift nothing, yet its vacuum step lies 0.26 ± 0.05 V from that of the stack with no layer, for an unknown cause. So the zero of these shifts is unsure by about that much, and those from the blank were mostly more negative than the measured ones.", "threshold_shift_of_all_cells_V": {"mean": -0.675, "standard_error": 0.064, "cells": 128, "mean_from_the_stack_with_no_layer": -0.411}, "r2SCAN": {"vacuum_step_hafnia_less_silica_eV": -0.074, "slab_gap_eV": 3.673, "highest_filled_state_shares": {"O": 0.96, "Si": 0.0, "Hf": 0.04, "Pm": 0.0, "La": 0.0}, "lowest_empty_state_shares": {"O": 0.53, "Si": 0.06, "Hf": 0.08, "Pm": 0.08, "La": 0.25}, "threshold_shift_V": -1.419, "largest_force_left_eV_per_angstrom": 0.465, "dopants": {"La": {"effective_coordination_number": 5.8, "oxygen_bond_angstrom": 2.418, "share_of_its_oxygens_on_Si": 0.09, "share_of_its_oxygens_on_Hf": 0.91}, "Pm": {"effective_coordination_number": 6.22, "oxygen_bond_angstrom": 2.426, "share_of_its_oxygens_on_Si": 0.43, "share_of_its_oxygens_on_Hf": 0.71}}, "Si_O_Si_bridges": 43, "oxygens_on_one_Si": 10, "O_O_bonds": 0}, "HSE06_on_that_structure": {"vacuum_step_hafnia_less_silica_eV": -0.107, "slab_gap_eV": 4.717}, "structure_from_the_learned_potentials": {"cell_angstrom": [10.5, 10.5, 29.0], "elements": "O Si Si O O Si Si O O Si O O Si O O O O O Si O O O O O O O O O Si O O Si O O O Si Si O O O Si O O O Si O O Si O O Si Si Si O Si O O O O Si O O Si Si Si O Si Si O O O O Hf Hf O Hf Hf O O O Hf Hf O O O O O O O O O O Hf O O O Hf Hf Hf O O O O O O Hf O Hf O O O O O O O O O Hf Hf Hf O O O Hf O O O Hf O O Hf Hf Hf O O Hf O O Hf O O Hf O Hf O O O O O O Pm O O La La O La Pm O Pm O O Pm La", "tags": "10001011111010010011000010101010111011110000100001011100011010100010011012111211221212221212222112122111222112121122222121111112121121222211112211111111111111111111", "positions_angstrom": [[10.276, 0.237, 9.637], [2.773, 7.508, 5.898], [5.548, 6.995, 6.702], [3.584, 1.217, 7.643], [1.666, 1.939, 9.468], [3.217, 6.475, 8.409], [10.093, 4.77, 10.363], [0.626, 0.995, 11.969], [3.742, 0.611, 10.22], [4.259, 0.629, 11.749], [8.313, 2.389, 9.223], [2.497, 7.604, 7.498], [2.776, 2.655, 13.656], [8.548, 8.969, 5.74], [0.393, 4.509, 6.477], [5.118, 0.4, 14.717], [6.854, 7.806, 7.214], [10.115, 5.268, 8.84], [3.235, 1.747, 9.162], [3.64, 9.925, 12.711], [9.142, 8.653, 8.311], [6.147, 5.694, 5.941], [2.276, 0.732, 5.511], [8.913, 0.657, 7.278], [10.258, 3.136, 10.68], [10.33, 0.14, 5.133], [1.727, 7.663, 12.24], [8.212, 4.478, 7.184], [0.444, 1.527, 10.454], [4.796, 1.503, 5.361], [8.683, 5.405, 10.896], [2.027, 4.667, 6.431], [2.89, 6.751, 9.965], [7.822, 8.926, 11.624], [3.868, 3.227, 9.497], [0.05, 9.358, 8.731], [5.413, 3.693, 9.41], [3.754, 2.011, 12.455], [5.816, 0.123, 11.693], [5.489, 8.396, 14.152], [6.69, 4.342, 6.642], [7.545, 0.778, 5.017], [4.416, 7.71, 5.746], [2.776, 3.269, 6.021], [7.244, 10.216, 10.941], [5.593, 3.934, 7.784], [2.401, 5.958, 5.463], [9.656, 5.201, 7.293], [9.346, 6.672, 6.682], [8.145, 1.025, 11.484], [8.824, 0.057, 5.746], [7.259, 4.978, 11.545], [1.495, 7.168, 10.722], [0.754, 8.274, 9.769], [1.202, 10.078, 5.838], [2.55, 5.073, 7.919], [4.798, 6.534, 8.063], [0.75, 5.695, 11.061], [6.07, 4.884, 10.377], [6.364, 1.635, 5.774], [6.073, 2.37, 10.142], [6.475, 1.238, 7.356], [7.596, 2.335, 10.713], [3.366, 1.736, 6.128], [7.773, 1.135, 8.34], [0.888, 9.844, 7.429], [4.426, 9.549, 14.131], [8.456, 7.984, 7.006], [6.737, 3.186, 5.529], [8.249, 5.653, 17.221], [7.264, 10.443, 9.35], [1.851, 8.677, 5.245], [4.616, 4.026, 19.784], [4.59, 2.181, 23.557], [9.251, 4.57, 15.004], [8.052, 5.572, 19.346], [0.982, 5.594, 19.468], [2.839, 1.032, 23.981], [4.517, 4.735, 17.984], [1.452, 7.211, 18.322], [2.836, 10.098, 22.454], [6.342, 10.097, 22.452], [9.81, 4.945, 20.352], [4.589, 3.434, 21.975], [9.452, 7.207, 19.334], [6.342, 8.724, 23.922], [9.84, 8.723, 23.933], [8.1, 8.686, 21.97], [0.384, 4.701, 17.799], [2.837, 6.285, 23.982], [6.548, 10.141, 20.081], [4.59, 0.709, 22.166], [9.837, 4.843, 22.458], [8.089, 5.962, 22.162], [6.34, 1.032, 23.98], [3.15, 10.146, 20.367], [8.15, 8.754, 19.768], [4.589, 7.431, 23.554], [2.434, 7.808, 16.661], [1.081, 8.685, 21.97], [8.092, 3.436, 21.973], [8.489, 9.367, 17.736], [6.858, 7.313, 19.11], [8.268, 3.663, 18.69], [1.088, 0.713, 22.165], [2.836, 4.845, 22.46], [4.588, 5.959, 22.167], [9.347, 3.747, 16.969], [6.346, 4.853, 20.309], [6.341, 3.473, 23.928], [0.842, 9.55, 16.955], [8.091, 0.712, 22.162], [6.972, 5.675, 12.944], [10.273, 1.268, 18.484], [1.088, 3.434, 21.978], [2.835, 8.725, 23.922], [6.339, 6.284, 23.981], [8.091, 2.179, 23.556], [6.339, 4.846, 22.457], [4.555, 4.571, 16.038], [4.59, 8.684, 21.97], [5.43, 0.211, 17.262], [3.922, 8.54, 17.706], [9.729, 0.472, 16.763], [7.982, 1.64, 17.154], [10.243, 2.245, 15.885], [9.579, 10.093, 20.357], [8.091, 7.431, 23.553], [2.943, 0.835, 18.135], [9.835, 3.471, 23.932], [3.545, 0.75, 16.311], [6.435, 1.75, 15.903], [1.086, 7.432, 23.555], [2.726, 4.821, 20.209], [9.836, 6.28, 23.983], [9.839, 10.093, 22.456], [9.839, 1.028, 23.983], [1.087, 5.96, 22.166], [4.675, 0.317, 19.256], [3.043, 6.076, 15.852], [7.629, 1.285, 14.414], [7.462, 5.596, 14.925], [2.839, 3.474, 23.933], [1.088, 2.178, 23.56], [1.366, 3.389, 13.254], [2.415, 1.41, 14.667], [5.746, 6.173, 15.808], [5.223, 2.167, 19.512], [7.667, 3.411, 11.908], [6.553, 3.771, 15.557], [1.192, 9.609, 13.606], [9.793, 10.255, 14.675], [4.46, 2.488, 16.303], [6.031, 8.071, 17.08], [8.288, 1.722, 19.789], [8.067, 7.523, 15.194], [1.212, 9.957, 19.308], [9.758, 7.466, 16.844], [0.947, 7.502, 15.083], [1.767, 5.704, 13.868], [3.558, 3.97, 14.261], [3.149, 9.305, 15.166], [9.659, 2.316, 13.648], [7.62, 9.429, 13.849]]}, "structure_after_r2SCAN": {"cell_angstrom": [10.5, 10.5, 29.0], "elements": "O Si Si O O Si Si O O Si O O Si O O O O O Si O O O O O O O O O Si O O Si O O O Si Si O O O Si O O O Si O O Si O O Si Si Si O Si O O O O Si O O Si Si Si O Si Si O O O O Hf Hf O Hf Hf O O O Hf Hf O O O O O O O O O O Hf O O O Hf Hf Hf O O O O O O Hf O Hf O O O O O O O O O Hf Hf Hf O O O Hf O O O Hf O O Hf Hf Hf O O Hf O O Hf O O Hf O Hf O O O O O O Pm O O La La O La Pm O Pm O O Pm La", "tags": "10001011111010010011000010101010111011110000100001011100011010100010011012111211221212221212222112122111222112121122222121111112121121222211112211111111111111111111", "positions_angstrom": [[10.255, 0.242, 9.592], [2.773, 7.508, 5.898], [5.548, 6.995, 6.702], [3.584, 1.217, 7.643], [1.632, 1.961, 9.377], [3.217, 6.475, 8.409], [10.102, 4.744, 10.35], [0.645, 0.966, 11.889], [3.673, 0.563, 10.133], [4.218, 0.629, 11.65], [8.286, 2.387, 9.221], [2.497, 7.604, 7.498], [2.69, 2.751, 13.392], [8.548, 8.969, 5.74], [0.393, 4.509, 6.477], [5.003, 0.717, 14.311], [6.854, 7.806, 7.214], [10.115, 5.268, 8.84], [3.208, 1.756, 9.138], [3.626, 9.893, 12.592], [9.142, 8.653, 8.311], [6.147, 5.694, 5.941], [2.276, 0.732, 5.511], [8.913, 0.657, 7.278], [10.24, 3.105, 10.63], [10.33, 0.14, 5.133], [1.669, 7.623, 12.26], [8.212, 4.478, 7.184], [0.449, 1.522, 10.393], [4.796, 1.503, 5.361], [8.685, 5.352, 10.855], [2.027, 4.667, 6.431], [2.874, 6.752, 9.96], [7.727, 8.811, 11.375], [3.852, 3.226, 9.475], [0.05, 9.358, 8.731], [5.403, 3.669, 9.404], [3.685, 2.057, 12.238], [5.761, 0.096, 11.57], [5.63, 8.663, 14.217], [6.69, 4.342, 6.642], [7.545, 0.778, 5.017], [4.416, 7.71, 5.746], [2.776, 3.269, 6.021], [7.156, 10.156, 10.823], [5.593, 3.934, 7.784], [2.401, 5.958, 5.463], [9.656, 5.201, 7.293], [9.346, 6.672, 6.682], [8.096, 0.94, 11.403], [8.824, 0.057, 5.746], [7.268, 4.954, 11.517], [1.478, 7.157, 10.726], [0.757, 8.276, 9.766], [1.202, 10.078, 5.838], [2.55, 5.073, 7.919], [4.798, 6.534, 8.063], [0.746, 5.682, 11.041], [6.068, 4.847, 10.36], [6.364, 1.635, 5.774], [6.041, 2.337, 10.127], [6.475, 1.238, 7.356], [7.557, 2.294, 10.704], [3.366, 1.736, 6.128], [7.773, 1.135, 8.34], [0.888, 9.844, 7.429], [4.486, 9.726, 14.022], [8.456, 7.984, 7.006], [6.737, 3.186, 5.529], [8.575, 5.615, 16.889], [7.224, 10.411, 9.251], [1.851, 8.677, 5.245], [4.622, 3.821, 19.347], [4.555, 2.014, 23.115], [9.614, 4.591, 14.709], [8.051, 5.467, 18.967], [1.028, 5.585, 19.223], [2.804, 0.866, 23.54], [4.566, 4.725, 17.635], [1.493, 7.132, 17.985], [2.802, 9.932, 22.012], [6.307, 9.93, 22.01], [9.798, 4.788, 19.906], [4.554, 3.267, 21.534], [9.511, 7.13, 19.05], [6.306, 8.558, 23.48], [9.805, 8.557, 23.492], [8.065, 8.519, 21.529], [0.707, 4.565, 17.55], [2.802, 6.119, 23.541], [6.472, 9.951, 19.633], [4.554, 0.543, 21.725], [9.802, 4.677, 22.016], [8.054, 5.795, 21.721], [6.305, 0.866, 23.538], [3.062, 10.059, 19.945], [8.178, 8.636, 19.4], [4.554, 7.265, 23.112], [2.58, 7.873, 16.534], [1.046, 8.519, 21.529], [8.057, 3.269, 21.532], [8.41, 9.22, 17.349], [6.915, 7.181, 18.715], [8.13, 3.62, 18.158], [1.053, 0.546, 21.723], [2.801, 4.678, 22.019], [4.553, 5.792, 21.726], [9.66, 3.68, 16.795], [6.34, 4.649, 19.887], [6.306, 3.307, 23.487], [0.69, 9.732, 16.876], [8.056, 0.546, 21.72], [7.031, 5.707, 12.878], [10.039, 1.716, 17.991], [1.053, 3.268, 21.536], [2.8, 8.558, 23.48], [6.304, 6.117, 23.539], [8.056, 2.013, 23.114], [6.304, 4.679, 22.016], [4.689, 4.692, 15.705], [4.555, 8.518, 21.529], [5.285, 0.223, 16.778], [4.039, 8.668, 17.651], [9.563, 0.458, 16.404], [7.745, 1.285, 16.945], [10.158, 2.166, 15.523], [9.487, 10.113, 19.892], [8.056, 7.265, 23.112], [2.968, 1.113, 17.866], [9.8, 3.305, 23.49], [3.503, 1.016, 16.018], [6.442, 1.766, 15.565], [1.051, 7.266, 23.113], [2.745, 4.681, 19.829], [9.801, 6.113, 23.541], [9.804, 9.927, 22.014], [9.804, 0.862, 23.541], [1.052, 5.794, 21.725], [4.611, 0.065, 18.824], [3.226, 6.24, 15.589], [7.722, 1.13, 14.217], [7.765, 5.548, 14.813], [2.804, 3.308, 23.491], [1.053, 2.012, 23.118], [1.286, 3.464, 12.986], [2.297, 1.509, 14.4], [6.013, 6.203, 15.628], [5.348, 1.977, 19.078], [7.67, 3.37, 11.89], [6.704, 3.765, 15.209], [1.337, 9.592, 13.566], [9.904, 10.24, 14.397], [4.518, 2.656, 15.985], [6.153, 8.19, 16.731], [7.87, 1.704, 19.36], [8.356, 7.496, 14.92], [1.105, 10.737, 19.045], [9.898, 7.56, 16.706], [1.06, 7.656, 15.036], [1.581, 5.669, 13.882], [3.436, 4.085, 14.027], [3.216, 9.465, 15.072], [9.702, 2.263, 13.401], [7.858, 9.289, 13.589]]}, "notes_on_the_results": {"known_limit": "Where our DFT code holds a lanthanide's 4f shell in the core, it uses pslibrary's PAW files with an added f projector. That projector was set by agreement with VASP, so a repeat in VASP isn't wholly independent. "}, "run_times": ["melt and quench of 2 cells with the learned potential PET-MAD, 64 runs (164 atoms): 2,078 to 4,706 s each on 4 vCPUs (AMD EPYC, Intel Xeon).", "r²SCAN relaxation in our DFT code, 128 runs (164 atoms): 149 to 1,070 s each on 16 vCPUs (AMD EPYC, Intel Xeon).", "HSE06 single point in our DFT code, 4 runs (164 atoms): 526 to 915 s each on 16 vCPUs (AMD EPYC, Intel Xeon)."]}